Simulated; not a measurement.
{"formula": "CaRhF6", "space_group": "C2/m", "property": "effective masses", "method": {"name": "r²SCAN without spin–orbit coupling or phonons, as the bare bands' conductivity masses, averaged over each edge's carriers at 300 K", "program": "The DFT code and BoltzTraP2 26.3.1"}, "notes": ["A carrier's mass is the harmonic mean over directions.", "The distance to the next band is the least at one k-point, among the states within 0.1 eV of the edge.", "The masses are averaged over magnetic domains.", "The moments are held in their order, which a real crystal may have lost at 300 K. Another order, even of nearly the same energy, can halve or double a heavy mass.", "Values are capped at 50 mₑ. A heavier mass is only rough, and the interpolation's noise can make it far too light.", "The remaining notes are on the crystal's structure and ground state.", "r²SCAN can choose the wrong magnetic order, or give one to a crystal that really has none."], "caution": "Some of these results are doubtful; see the notes after them.", "structure": {"cell": {"a": 9.733, "b": 5.849, "c": 5.594, "beta": 125.82}, "sites": [["Ca", "2a", 0, 0, 0], ["Rh", "2d", 0, 0.5, 0.5], ["F", "4i", 0.27, 0, 0.3917], ["F", "8j", 0.0613, 0.2708, 0.7856]], "relaxed_in": "r²SCAN", "starting_structure": "a calculated one from the Alexandria database"}, "values": {"electron_mass_mₑ": "over 50", "electron_masses_by_direction_mₑ": {"along b": "over 50", "at 11° from c": "over 50", "at 11° from the normal to the bc plane": "over 50"}, "electron_density_of_states_mass_mₑ": 36, "effective_density_of_conduction_states_at_300_K_per_cm3": 5.4e+21, "distance_to_the_next_conduction_band_of_its_spin_eV": 2.16, "hole_mass_mₑ": 15, "hole_masses_by_direction_mₑ": {"at 13° from the normal to the bc plane": 9.2, "along b": 21, "at 13° from c": 25}, "hole_density_of_states_mass_mₑ": 12, "effective_density_of_valence_states_at_300_K_per_cm3": 1e+21, "distance_to_the_next_valence_band_of_its_spin_eV": 0.0}, "ground_state": {"method": "r²SCAN", "program": "dft", "energy_above_hull_meV_per_atom": 7, "magnetic_order": "antiferromagnetic"}, "notes_on_the_results": {"notes": ["Electrons: 280 mₑ along b, 300 at 11° from c and 1400 at 11° from the normal to the bc plane, with a harmonic mean of 400. Their density-of-states mass, with all bands and valleys, is 35.7 mₑ. At the edge's own wavevector, the next band of its spin lies 2.17 eV higher. Among the states within 0.1 eV of the edge, that vertical distance falls to about 2.16 eV.", "The gap of these bands, 0.51 eV, is well under HSE06's, 2.33, so their edges may be other states than the real ones, or have other shapes.", "The magnetic cell is twice as large as the crystal's primitive cell. That folds the bands, so the next band can be the same one, brought from another wavevector.", "The remaining notes are on the crystal's structure and ground state.", "The crystal's relaxation moved far from the starting structure.", "The crystal lies 7 meV per atom above another structure of this formula, one from the Materials Project in space group R-3.", "Without a U, the gap in r²SCAN of a compound with moments on an open d shell can be several times too narrow.", "The ground state leaves out spin–orbit coupling, which is strong on Rh, and can change or remove the moments, and with them the order and any gap."], "on_the_method": {"known_error": "We have no test on magnets or on bands as narrow as its electrons' and holes', whose masses depend strongly on the functional, and whose real carriers often hop as small polarons."}}, "run_times": {"this_property": ["r²SCAN single point with band energies, 5 runs (16 atoms, 192 k-points, spin-polarised): from 23 s (bands at 1 k-point) to 69 s (bands at 320 k-points) on 16 vCPUs (AMD EPYC), summing to 3.5 min.", "BoltzTraP2, band interpolation and Boltzmann transport (16 atoms, 10 bands, 327 irreducible k-points): 5 s on 4 vCPUs (AMD EPYC).", "Together these used 57 vCPU-minutes."]}}